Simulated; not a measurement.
{"formula": "Sn5(BF4)F9", "space_group": "P2_1/c", "property": "point defect", "of": {"defect": "Li on Sn's site", "site": ["Sn", "4e", 0.2982, 0.6096, 0.8183]}, "method": {"name": "r²SCAN+rVV10 supercell at one k-point, searched from several starting structures in PBEsol, corrected for its size, and set against HSE06's band edges", "program": "VASP 6.6.1, with our DFT code for the band edges and the permittivity, and pydefect 0.10.1 for the correction", "known_error": "Twenty-four acceptors' levels were 0.26 eV from measured ones on average, and mostly too deep; formation energies were 0.5 eV off for Schottky and Frenkel pairs, nearly all in halides, and a like calculation of neutral oxygen vacancies was 0.8 eV off."}, "notes": ["Charges from +1 to −1 were calculated, in a supercell of 152 atoms whose images lie 13.8 Å apart. There, at one mean-value k-point, away from Γ, VASP relaxed ten defect structures with PBEsol, and then, with r²SCAN+rVV10, the best at each charge that the defect held. A relaxation stops, often at its first step in the second functional, once it is predicted to gain under 4 meV more in the first or 8 meV in the second, and that gain is counted. One that runs out of steps may have up to 50 meV left. The size correction (after Kumagai and Oba) uses a static permittivity of 10.8 to 17.4 by axis. Of three sites it is on the one that is lowest at a charge of −1, by 0.05 and 0.11 eV in PBEsol. Its other charges were started only there, and on another site its levels may differ. Of the five sites that Sn has, only three were calculated.", "This Li has no valence electron left to give once the defect's charge is −1, so at +1 the further holes are on the host's atoms. Only the nearest neighbours are listed, so longer bonds may be left out.", "The remaining notes are on the crystal's structure and ground state.", "The gap of a halide in r²SCAN+rVV10 is typically 25 to 35% too narrow, by our tests."], "caution": "Some of these results are doubtful; see the notes after them.", "values": {"stable_charges": null, "transition_levels": null, "formation_energy_with_fermi_level_at_valence_band_top_eV": null, "formation_energy_with_fermi_level_in_mid_gap_eV": null}, "structure": {"cell": {"a": 13.453, "b": 7.546, "c": 13.801, "beta": 119.36}, "sites": [["Sn", "4e", 0.0517, 0.109, 0.3423], ["Sn", "4e", 0.1251, 0.5961, 0.5054], ["Sn", "4e", 0.2348, 0.084, 0.6811], ["Sn", "4e", 0.2982, 0.6096, 0.8183], ["Sn", "4e", 0.3791, 0.16, 0.9984], ["B", "4e", 0.4237, 0.6989, 0.1328], ["F", "4e", 0.0132, 0.1396, 0.9541], ["F", "4e", 0.078, 0.0908, 0.6834], ["F", "4e", 0.1179, 0.0162, 0.5026], ["F", "4e", 0.1452, 0.6229, 0.8242], ["F", "4e", 0.1934, 0.0307, 0.1639], ["F", "4e", 0.2017, 0.6952, 0.176], ["F", "4e", 0.2266, 0.1545, 0.0014], ["F", "4e", 0.2713, 0.1677, 0.3666], ["F", "4e", 0.3038, 0.5249, 0.3711], ["F", "4e", 0.3645, 0.6373, 0.6088], ["F", "4e", 0.3555, 0.5749, 0.0509], ["F", "4e", 0.445, 0.6388, 0.2362], ["F", "4e", 0.4741, 0.2244, 0.3688]], "relaxed_in": "r²SCAN+rVV10", "starting_structure": "a calculated one from the Materials Project"}, "ground_state": {"method": "r²SCAN+rVV10", "program": "our DFT code", "energy_above_hull_meV_per_atom": 0, "magnetic_order": "none"}, "notes_on_the_results": {"notes": ["The band edges are HSE06's, by our DFT code, 4.9 eV apart. Aligned by the mean electrostatic potential, HSE06's valence-band top lies 0.38 eV below r²SCAN+rVV10's, and its conduction-band bottom 0.36 eV above r²SCAN+rVV10's, whose gap is 4.19 eV with the supercell's settings. These values leave out spin–orbit coupling, which narrows the ground state's gap by 0.03 eV. Unless it is said below, a deep level stays put while those edges move, so its depth changes by that edge's shift.", "The defect's levels aren't settled, since at a charge of +1 the whole cell rearranged.", "The study goes on without counting those runs of the defect, so none of the numbers below is settled. As the Fermi level rises through the gap, the defect's charge goes from +1 to 0, then −1. (+1/0) isn't settled: it comes out 1.20 eV above the valence-band top and 3.73 eV below the conduction-band bottom, but would move towards the trapped hole's level by as much as that one is too deep. The crossing (+1/−1) doesn't depend on that, and lies 1.49 eV above the valence-band top. (0/−1) lies 1.79 eV above the valence-band top and 3.14 eV below the conduction-band bottom: its hole traps itself on a single Sn (one with 3 F neighbours). That comes from the closed shell's own orbital, counted from the band edge, which avoids the self-interaction that spreads such a carrier. This level moves with that edge, so HSE06's shift is no part of its depth.", "At a charge of −1, it has 4 F at 1.83 to 1.92 Å, where Sn had 4 F at 2.10 to 2.28 Å, and lies 0.9 Å off the site. At a charge of +1, it has 4 F at 1.82 to 2.12 Å, where Sn had 4 F at 2.10 to 2.28 Å, and lies 0.8 Å off the site, and 2 F atoms have moved 1.4 Å off their sites. At a charge of 0 the defect has the trapped hole. 55% of its orbital is on one Sn, with 19% in all on two F nearby. The Sn's 3 bonds to F, of 2.10 to 2.22 Å, shorten by between 0.07 and 0.10 Å. The Sn moves 0.22 Å relative to those neighbours.", "Formation energy, not settled: 0.60 eV with the Fermi level in mid-gap (0.07 eV at the valence-band top and −1.86 eV at the conduction-band bottom), under the conditions of growth that favour the defect most, with chemical potentials, counted from the elements at 0 K, of −3.22 eV for Li and −0.57 eV for Sn, in equilibrium with solid SnF₂ from our own calculations and solid Li₂SnF₆ from the Materials Project. Where the energy is below zero, the defect would form until it had moved the Fermi level.", "At a charge of 0 the defect can capture an electron from the conduction-band bottom, which frees 3.14 eV. Its luminescence isn't settled, since its levels aren't, so these numbers are only for information. The atoms then move, by 9.0 amu^½ Å in mass-weighted distance, and give 1.72 eV to phonons, so the emission peaks at 1.42 eV. Of that relaxation, 0.39 eV is the correction for the cell's size, mostly for the ions' polarisation beyond it. The motion and its forces are only those within the cell. By the forces that set off that motion, the phonons' mean energy is 44 meV, and so the Huang–Rhys factor is 39. That makes the band 0.65 eV wide at half its height in the cold, and 0.78 eV at 300 K. The two states' parabolas cross 0.29 eV up, which is the classical barrier to capture without light. Any error in HSE06's gap passes into these energies.", "At a charge of +1 at least one starting structure didn't settle, or rearranged the whole cell, and is left out.", "These further numbers aren't settled. Another state at a charge of +1 isn't counted, since the whole cell rearranged. If it is counted, then by r²SCAN+rVV10's own states, at +1, 0 and −1, without the trapped one, (+1/−1) lies 1.76 eV above the valence-band top.", "The remaining notes are on the crystal's structure and ground state.", "The crystal's relaxation moved far from the starting structure."]}, "run_times": {"this_property": ["Our DFT code, r²SCAN single point, 2 runs (76 atoms): 9 s (9 k-points) and 35 s (45 k-points) on 16 vCPUs (AMD EPYC).", "Our DFT code, r²SCAN single point with band energies, 4 runs (76 atoms): from 26 s (24 k-points, bands at 4 k-points) to 70 s (9 k-points, bands at 52 k-points) on 16 vCPUs (AMD EPYC), summing to 3.1 min.", "Our DFT code, HSE06 single point with band energies (76 atoms, 9 k-points, bands at 3 k-points): 11 min on 32 vCPUs (AMD EPYC).", "Our DFT code, r²SCAN DFPT Γ-point phonons, permittivity and Born charges with their ground state (76 atoms, 9 k-points, further k-points of its own for the field's response): 6.0 min on 16 vCPUs (AMD EPYC).", "pydefect, finite-size charge corrections, 20 runs: 2 to 3 s each on 4 vCPUs, summing to 45 s.", "Its runs, timed or not, include those on the perfect crystal, and any on an element, but not those behind its hull of competing phases."]}}